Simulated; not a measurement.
{"property": "XPS core-level shifts at a defect", "host": "rutile TiO₂", "formula": "TiO2", "space_group": "P4_2/mnm", "defect": "an interstitial H", "symbol": "H_i(+1)", "charge": 1, "series": ["Core-level shifts of the host's atoms around an interstitial guest in rutile TiO₂"], "method": "Every value is calculated by DFT, and not measured, in the plane-wave PAW program VASP 6.6.1. The cell has 144 sites, on a lattice from r²SCAN in our DFT code, with one mean-value k-point, a cutoff of 410 eV and the PAW files H, O and Ti_sv. The start is the lowest state of this charge in an earlier search of many sites, shapes and spins, in r²SCAN and HSE06. Its relaxation is in the meta-GGA r²SCAN, as a closed shell. That state's bonds, charges and core levels are used to choose at most three atoms, within 5.5 Å of the defect. On that structure, r²SCAN, the screened hybrid HSE06 and the GGA PBEsol give each one's binding energy as the difference of two total energies (ΔSCF), without and with a whole core hole. Its electron leaves the cell, the valence electrons relax, and the atoms and the other core electrons are held. The hole has no spin, and there is no spin–orbit coupling. Such an energy holds a constant of the PAW file, so only its shift is given, from a reference in the same supercell. Our own code aligns each cell with the perfect one by its far atoms' core levels, and takes out the potential of a charged defect's images, as Kumagai and Oba's point charges (Phys. Rev. B 89, 195205) in the crystal's calculated static permittivity. Bader charges are from critic2, with the smooth valence density summed in the whole density's basins, so they can differ from all-electron ones. The warm-ups start from neutral atoms' density, which in a charged cell draws a harmless warning from VASP's mixer (BRMIX).", "definitions": "A positive shift is to a higher binding energy. It's that between two peaks of one sample, with one Fermi level, in the limit of few defects. A defect that moves the Fermi level also moves all the peaks together, which isn't counted. A charged defect's own potential is counted, with no screening by free carriers or by a nearby defect of the other sign. The initial-state part is from the Kohn–Sham core level in the ground state, and the screening part is the rest, which is negative where the electrons screen the hole better than at the reference. The final state is the one that an SCF with a closed shell reached, and there are no satellites, widths or intensities. Few atoms lie beside a dilute defect, so a shift doesn't show that its peak could be seen. A small v is a vacancy.", "lab_check": "This method missed its lab check, whose mark was a mean miss of 25%. On 36 shifts of a host's atom with one or two known bonds changed, r²SCAN's mean miss was 0.63 eV, or 56% of the measured shifts' mean size (59% in HSE06 and 52% in PBEsol). Of the 34 that were measured at 0.3 eV or more, it gave 33 the right sign and 1 almost no shift, but it gave the smaller shift of Si–H in silicon the wrong sign. All are lines of O, C, Si, Ge or As, so no metal's line was checked, and none was measured at a lone defect in a bulk crystal. They are of the same bond at a surface, at an interface or in a film, where its strain, screening and charge differ. Our shift was too large in 13 of the 14 where our defect was charged (mostly O–H), and too small in 15 of the 22 where it was neutral. On 6 shifts between two forms of a guest, mostly in heavily doped or implanted samples, r²SCAN's mean miss was 2.55 eV (89%), with every sign right. Most of that miss is from two shifts in SiO₂ between forms of opposite charge, which it made about 2.5 times too large.", "known_error": "In our tests in r²SCAN, a cell about twice as large moved 35 shifts at 16 charged defects by a mean 0.02 eV (1.5% of their mean size) and at most 0.08, and 12 shifts at 6 neutral ones by a mean 0.04 eV (6%) and at most 0.15, at a deep defect in silicon. A cutoff of 600 eV with harder PAW files for the light elements moved 20 shifts by a mean 0.01 eV (0.7%). Like atoms' core levels in the perfect cells differ by up to 0.04 eV, and mostly by under 0.01, so a shift of under 0.1 eV means little. Searching 61 defects again, with three times the random moves, found a lower state at 7 of their 183 stable charges (4%).", "notes": ["H has no core level.", "In the lab check, r²SCAN gave this defect's O with 1 H at 0.98 Å and 3 Ti at 2.11 to 2.13 Å a 1s shift of +1.68 eV from the host's mean line."], "lines": [{"line": "O 1s", "atom": "O2", "which": "an O that is bonded to H, and is on or near a site of its own, 1.0 Å from the nearest part of the defect", "neighbours_in_r²SCAN": "1 H at 0.98 Å and 3 Ti at 2.11 to 2.13 Å", "Bader_charge_in_r²SCAN_e": -1.32, "against": "the line of O in the perfect crystal", "shift_eV": {"r²SCAN": 1.68, "HSE06": 1.73, "PBEsol": 1.51}, "agreement_between_methods": "The three methods agree on the sign. They span 0.22 eV, or 13% of their mean size.", "parts_in_r²SCAN_eV": {"initial_state": 0.74, "screening": 0.94}, "alignment_and_images_included_in_r²SCAN_eV": 0.0, "reference_sites_in_r²SCAN": [{"neighbours": "3 Ti at 1.95 to 1.98 Å", "Bader_charge_e": -1.17}], "shift_in_r²SCAN_in_a_cell_of_324_sites_eV": 1.69}, {"line": "Ti 2p", "atom": "Ti8", "which": "of the Ti at and around the defect, the one with the largest initial-state shift, which is on or near a site of its own, 2.4 Å from the nearest part of the defect", "neighbours_in_r²SCAN": "6 O at 1.86 to 2.11 Å and 1 H at 2.37 Å", "Bader_charge_in_r²SCAN_e": 2.32, "against": "the line of Ti in the perfect crystal", "shift_eV": {"r²SCAN": -0.13, "HSE06": -0.15, "PBEsol": -0.13}, "agreement_between_methods": "The three methods agree on the sign. They span 0.02 eV, or 15% of their mean size.", "parts_in_r²SCAN_eV": {"initial_state": -0.19, "screening": 0.06}, "alignment_and_images_included_in_r²SCAN_eV": 0.0, "reference_sites_in_r²SCAN": [{"neighbours": "6 O at 1.95 to 1.98 Å", "Bader_charge_e": 2.34}], "shift_in_r²SCAN_in_a_cell_of_324_sites_eV": -0.14}], "structure_in_r²SCAN": {"shape": "One H lies between the sites, with 1 O at 0.98 Å.", "largest_force_eV_per_Å": 0.03, "triplet_above_the_closed_shell_at_this_structure_and_k_point_eV": 2.4, "nearest_and_most_shifted_atoms": {"columns": "atom, x, y and z (Å from the defect's middle), Bader charge (e), and initial-state shift (eV; O 1s and Ti 2p) from its own site in the perfect crystal, or for one of the defect's own atoms from its reference", "rows": ["H1 0.000 0.000 0.000 +0.67 –", "O2 -0.612 0.767 0.000 -1.32 +0.74", "O3 1.024 -1.775 0.001 -1.20 -0.04", "O4 1.597 0.470 -1.470 -1.18 -0.04", "O5 1.598 0.470 1.471 -1.18 -0.04", "O6 -1.255 -1.362 -1.469 -1.17 -0.05", "O7 -1.255 -1.362 1.469 -1.17 -0.04", "Ti8 -2.316 -0.482 0.000 +2.32 -0.19", "Ti9 0.239 1.944 1.552 +2.33 -0.06", "Ti10 0.239 1.945 -1.551 +2.33 -0.06", "Ti11 2.575 -0.440 0.000 +2.33 -0.08", "O12 1.058 2.751 0.000 -1.18 -0.03", "Ti13 0.161 -2.715 -1.478 +2.34 -0.03", "Ti14 0.158 -2.717 1.477 +2.34 -0.02", "O15 -0.705 0.948 2.948 -1.17 -0.02", "O16 -0.705 0.948 -2.949 -1.17 -0.02", "O17 -3.554 -1.873 0.000 -1.16 +0.14", "O18 1.090 2.752 -2.977 -1.15 +0.15", "O19 1.090 2.752 2.977 -1.15 +0.15", "O20 3.878 0.944 2.952 -1.17 -0.07", "O21 3.878 0.944 -2.952 -1.17 -0.07"]}, "primitive_cell_Å": ["0.0000 0.0000 2.9532", "4.5962 0.0000 0.0000", "0.0000 4.5962 0.0000"], "supercell_matrix": [[3, 0, 2], [-3, 2, 0], [-3, 0, 2]], "nearest_image_Å": 12.8}, "run_times": ["r²SCAN relaxation in VASP, with core levels, a triplet's single point and Bader charges (145 atoms): 1,152 s on 16 vCPUs (Intel Xeon).", "r²SCAN relaxation of the perfect cell in VASP, with core levels and Bader charges (144 atoms): 364 s on 16 vCPUs (AMD EPYC).", "r²SCAN single point in VASP, and its Bader charges in critic2, 2 runs (144 to 145 atoms): 256 to 279 s each on 16 vCPUs (AMD EPYC).", "r²SCAN single points without a core hole and with each, in VASP, from a semilocal warm-up, 3 runs (144 to 145 atoms): 408 to 1,308 s each on 16 vCPUs (AMD EPYC, Intel Xeon).", "HSE06 single point without a core hole, in VASP, from a semilocal warm-up, 2 runs (144 to 145 atoms): 1,657 to 2,067 s each on 16 vCPUs (AMD EPYC).", "HSE06 single point with a core hole, in VASP, from a semilocal warm-up, 4 runs (144 to 145 atoms): 1,784 to 3,038 s each on 16 vCPUs (AMD EPYC).", "PBEsol single points without a core hole and with each, in VASP, from a semilocal warm-up, 3 runs (144 to 145 atoms): 265 to 748 s each on 16 vCPUs (AMD EPYC).", "PBEsol single point without a core hole, in VASP, from a semilocal warm-up (144 atoms): 177 s on 16 vCPUs (AMD EPYC).", "r²SCAN relaxation in VASP, with core levels and a triplet's single point (325 atoms): 4,040 s on 32 vCPUs (AMD EPYC).", "r²SCAN relaxation of the perfect cell in VASP, with core levels (324 atoms): 1,250 s on 32 vCPUs (AMD EPYC).", "r²SCAN single points without a core hole and with each, in VASP, from a semilocal warm-up, 3 runs (324 to 325 atoms): 2,657 to 5,229 s each on 32 vCPUs (AMD EPYC)."]}